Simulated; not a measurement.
{"formula": "Rb2RuI2Cl4", "space_group": "C2/m", "property": "relaxed structure and formation energy", "method": {"name": "r²SCAN+rVV10", "program": "dft"}, "notes": ["The values with spin–orbit coupling rest on a further run, with no atom moved and the spins started along c. All the others leave it out.", "The hull is built from a list of measured and predicted phases of these elements, in the same method. Most of those were relaxed by a learned potential and then loosely by DFT, which in a few left the potential's cell as it was.", "In our tests the cohesive energies of 22 transition metals missed by 0.4 eV per atom on average, and a compound carries its elements' errors in proportion.", "The formation energy is relative to bcc Rb, hcp Ru, solid I₂ and Cl₂ molecules.", "Our list of phases has no other structure of this formula, so none was compared.", "Its gap is called direct or indirect in the zone of the magnetic cell, which is twice as large as the crystal's primitive cell and folds its bands.", "Its two gaps alone don't show whether spin–orbit coupling has inverted the bands.", "Without a U, the gap in r²SCAN+rVV10 of a compound with moments on an open d shell can be several times too narrow.", "The magnetic orders were compared without spin–orbit coupling, which is strong on Ru, and can change which is lowest.", "r²SCAN+rVV10 can choose the wrong magnetic order, or give one to a crystal that really has none."], "caution": "Some of these results are doubtful; see the notes after them.", "structure": {"cell": {"a": 12.399, "b": 7.442, "c": 7.506, "beta": 126.48}, "sites": [["Rb", "4i", 0.2519, 0, 0.7718], ["Ru", "2a", 0, 0, 0], ["I", "4i", 0.2698, 0, 0.3007], ["Cl", "8j", 0.0157, 0.223, 0.7965]], "relaxed_in": "r²SCAN+rVV10", "before_relaxation": {"source": "a calculated one from the Alexandria database", "space_group": "I4/mmm", "cell": {"a": 7.716, "c": 10.213}, "sites": [["Rb", "4d", 0, 0.5, 0.25], ["Ru", "2a", 0, 0, 0], ["I", "4e", 0, 0, 0.2655], ["Cl", "8h", 0.2163, 0.2163, 0]]}}, "values": {"formation_energy_eV_per_atom": -1.308, "energy_above_hull_meV_per_atom": 25, "cohesive_energy_eV_per_atom": 3.14, "band_gap_eV": 0.24, "gap_is_direct": false, "least_direct_gap_eV": 0.46, "density_g_per_cm3": 3.98, "volume_Å3_per_atom": 30.94, "magnetic_order": "antiferromagnetic", "kind_of_order_is_decided_in_this_method": false, "net_moment_μB_per_formula_unit": 0.0, "formation_energy_with_spin_orbit_eV_per_atom": -1.306, "band_gap_with_spin_orbit_eV": 0.16, "dimensions_of_bonding": 3, "is_polar": false, "nearest_neighbours_Å": {"Ru–Cl": 2.34, "Ru–I": 2.7, "Rb–Cl": 3.46}, "neighbours": {"Rb": "8 Cl at 3.46 to 3.89 Å and 4 I (1 at 3.67, 2 at 3.75 and 1 at 3.84 Å) [RbCl₈I₄ cuboctahedron]", "Ru": "4 Cl at 2.34 Å and 2 I at 2.70 Å [RuCl₄I₂ octahedron]", "I": "1 Ru at 2.70 Å and 4 Rb (1 at 3.67, 2 at 3.75 and 1 at 3.84 Å)", "Cl": "1 Ru at 2.34 Å and 4 Rb at 3.46 to 3.89 Å"}, "lowest_mixture_of_other_formulas": [{"formula": "Rb2RuCl6", "space_group": "I4/mmm", "share_of_atoms": 0.556, "formation_energy_eV_per_atom": -1.579, "structure_is_by_analogy": true}, {"formula": "RuI3", "space_group": "R-3", "share_of_atoms": 0.198, "formation_energy_eV_per_atom": -0.144, "structure_is_from": "Alexandria"}, {"formula": "RbCl", "space_group": "Pm-3m", "share_of_atoms": 0.148, "formation_energy_eV_per_atom": -2.282, "structure_is_from": "the Materials Project"}, {"formula": "RbI3", "space_group": "Pnma", "share_of_atoms": 0.099, "formation_energy_eV_per_atom": -0.905, "structure_is_from": "the Materials Project"}], "energy_above_that_mixture_meV_per_atom": 25}, "notes_on_the_results": {"notes": ["DFT reaches this structure both by itself and after a learned potential has taken the relaxation's first steps. No distortion of lower symmetry was looked for, except any that an order of spins or orbitals brings, so the crystal may be unstable against one.", "The crystal's relaxation began in space group I4/mmm with 9 atoms in the primitive cell, and didn't keep that symmetry.", "The RbCl in the mixture lies 5 meV per atom below its usual form, which is in space group Fm-3m (COD 9009736).", "The magnetic order is undecided, since the lowest states are too close to rank with confidence."], "on_the_method": {"known_error": "On compounds with a large volume per atom in our tests, it missed measured formation enthalpies by 0.06 eV per atom and volumes by 1.7% on average. Its competing phases and elements may have used any of our builds. Put on one zero, their energies agreed within 0.13 meV per atom in nine of ten, but about one magnetic run in fifty ended in another state."}}, "run_times": {"relaxation_and_ground_state": ["The learned potential PET-MAD, first guess at the structure, which DFT may not use (9 atoms): 14 s on 4 vCPUs (AMD EPYC).", "r²SCAN+rVV10 single point, 3 runs (spin-polarised): from 53 s (9 atoms, 45 k-points) to 1.9 min (18 atoms, 32 k-points, light settings) on 4 vCPUs (Intel Xeon), summing to 3.7 min.", "r²SCAN+rVV10 relaxation, 6 runs (spin-polarised): from 14 s (9 atoms, 75 k-points, 5 steps) to 52 s (18 atoms, 72 k-points, 6 steps) on 16 vCPUs (Intel Xeon), summing to 3.3 min.", "r²SCAN+rVV10 single point, 5 runs (9 atoms, light settings): from 11 s (75 k-points) to 25 s (75 k-points, spin-polarised) on 4 vCPUs (Intel Xeon), summing to 99 s.", "r²SCAN+rVV10 single point, 8 runs (spin-polarised): from 13 s (9 atoms, 8×8×8 k-mesh) to 65 s (18 atoms, 256 k-points) on 16 vCPUs (Intel Xeon), summing to 3.9 min.", "r²SCAN+rVV10 single point with band energies, 3 runs (18 atoms, spin-polarised): from 31 s (24 k-points, bands at 11 k-points) to 2.9 min (256 k-points, bands at 87 k-points) on 16 vCPUs (Intel Xeon), summing to 5.3 min.", "r²SCAN+rVV10+SOC single point with band energies, 2 runs (18 atoms, 24 k-points): 84 s (bands at 11 k-points) and 97 s (with a search for the band edges over many further k-points) on 16 vCPUs (Intel Xeon).", "Together these used 4.5 vCPU-hours."]}}